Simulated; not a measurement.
{"formula": "FeSi4P4", "space_group": "P1", "property": "point defect", "of": {"defect": "S on P's site", "site": ["P", "1a", 0.1568, 0.0112, 0.3092]}, "method": {"name": "r²SCAN supercell at one k-point, searched from several starting structures in PBEsol, corrected for its size, and set against HSE06's band edges", "program": "VASP 6.6.1, with our DFT code for the band edges and the permittivity, and pydefect 0.10.1 for the correction"}, "notes": ["Only the nearest neighbours are listed, so longer bonds may be left out. HSE06 may make the gap of a non-magnetic compound of Fe far too wide, as it does pyrite's by over 1 eV, so levels may lie nearer one edge or both than is given. The edges' error also passes into the formation energies of charged states, and of those with a shallow or localised carrier.", "The remaining notes are on the crystal's structure and ground state.", "The gap in r²SCAN is typically 20 to 30% too narrow, by our tests."], "caution": "Some of these results are doubtful; see the notes after them.", "structure": {"cell": {"a": 4.873, "b": 5.545, "c": 6.06, "alpha": 85.34, "beta": 68.37, "gamma": 70.39}, "sites": [["Fe", "1a", 0, 0, 0], ["Si", "1a", 0.2385, 0.3382, 0.431], ["Si", "1a", 0.3458, 0.5999, 0.8853], ["Si", "1a", 0.681, 0.7771, 0.2165], ["Si", "1a", 0.8473, 0.9715, 0.6973], ["P", "1a", 0.1568, 0.0112, 0.3092], ["P", "1a", 0.3296, 0.2194, 0.7686], ["P", "1a", 0.6341, 0.3998, 0.1177], ["P", "1a", 0.7637, 0.6423, 0.5646]], "relaxed_in": "r²SCAN", "starting_structure": "a calculated one from the Materials Project"}, "values": {"host_band_gap_eV": 1.87, "stable_charges": [1, 0], "transition_levels": [{"charges": "+1/0", "above_valence_band_eV": 1.83, "below_conduction_band_eV": 0.04, "kind": "shallow donor"}], "formation_energy_with_fermi_level_at_valence_band_top_eV": {"+1": -0.25, "0": 1.58}, "formation_energy_with_fermi_level_in_mid_gap_eV": 0.69, "growth_for_these_energies": {"favours_the_defect": "most", "chemical_potentials_from_elements_at_0_K_eV": {"S": -1.09, "P": -0.33}, "in_equilibrium_with": ["solid FeSi₂ from the Materials Project", "solid SiS₂ from the Materials Project"]}}, "ground_state": {"method": "r²SCAN", "program": "our DFT code", "energy_above_hull_meV_per_atom": 0, "magnetic_order": "none"}, "notes_on_the_results": {"notes": ["Charges from +1 to −1 were calculated, in a supercell of 63 atoms whose images lie 9.5 Å apart. There, at one mean-value k-point, away from Γ, VASP relaxed 14 defect structures with PBEsol, and then, with r²SCAN, the best at each charge that the defect held. A relaxation stops, often at its first step in the second functional, once it is predicted to gain under 4 meV more in the first or 8 meV in the second, and that gain is counted. One that runs out of steps may have up to 50 meV left. The size correction (after Kumagai and Oba) uses a static permittivity of 16.7 to 20.0 by axis. Of three sites it is on the one that is lowest at a charge of +1, by 0.05 and 0.13 eV in PBEsol. Its other charges were started only there, and on another site its levels may differ. Of the four sites that P has, only three were calculated.", "Aligned by the mean electrostatic potential, HSE06's valence-band top lies 0.57 eV below r²SCAN's, and its conduction-band bottom 0.01 eV above r²SCAN's, whose gap is 1.29 eV with the supercell's settings. Unless it is said below, a deep level stays put while those edges move, so its depth changes by that edge's shift.", "The level (+1/0) is shallow: no deeper state of its electron was found by a search that began in PBEsol, and a hydrogen-like model with a calculated band mass of 1 free-electron masses binds it by roughly 0.042 eV.", "At a charge of +1, it has 3 Si at 2.20 to 2.38 Å and 1 Fe at 2.33 Å, where P had 3 Si at 2.22 to 2.32 Å and 1 Fe at 2.28 Å.", "This method can miss carriers that trap themselves on low-spin Co in its oxides, so it may miss one on Fe here, and a shallow level may in truth be deep. At a charge of −1 the extra electrons spread widely from each of the search's usual starting structures that settled in PBEsol, whose conduction band lies too low. So four distorted starting structures were relaxed again at a k-point where that band lies 0.29 eV higher. The lowest structure that kept those electrons localised wasn't the best at that charge back at the usual k-point. A DX centre isn't ruled out.", "With the Fermi level at the valence-band top, the formation energy is 3.62 eV at a charge of −1. By these runs that charge is never stable, and in a larger cell the defect may not keep it.", "With the Fermi level less than 0.25 eV above the valence-band top its energy is below zero, so it would form until it had pushed the Fermi level back."], "on_the_method": {"known_error": "Twenty donors' levels were 0.15 eV from measured ones on average, but the seven deeper than 0.1 eV were 0.4 off and the worst 1.4; formation energies were 0.5 eV off for Schottky and Frenkel pairs, nearly all in halides, and a like calculation of neutral oxygen vacancies was 0.8 eV off."}}, "run_times": {"this_property": ["Our DFT code, r²SCAN single point (9 atoms, 75 k-points): 10 s on 4 vCPUs (Intel Xeon 6975P-C).", "Our DFT code, HSE06 single point with band energies (9 atoms, 120 k-points, bands at 8 k-points): 3.6 min on 16 vCPUs (AMD EPYC).", "Our DFT code, r²SCAN single point with band energies (9 atoms, 150 k-points, bands at 4 k-points): 14 s on 4 vCPUs (Intel Xeon 6975P-C).", "Our DFT code, r²SCAN DFPT Γ-point phonons, permittivity and Born charges with their ground state (9 atoms, 120 k-points, further k-points of its own for the field's response): 60 s on 16 vCPUs (AMD EPYC).", "pydefect, finite-size charge corrections, 14 runs: 1 s each on 4 vCPUs (AMD EPYC), summing to 14 s.", "Its runs, timed or not, include those on the perfect crystal, and any on an element, but not those behind its hull of competing phases."]}}